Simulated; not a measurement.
{"material": "amorphous SiO₂/largely crystalline HfO₂ with an oxide layer of 75% Nb and 25% Sr", "family": "dipole layers between amorphous silica and largely crystalline hafnia", "design": {"dopant": "Sr", "codopant": "Nb", "share": 75}, "added_cations_1e14_per_cm2": {"Nb": 5.44, "Sr": 1.81}, "method": "Learned potentials made this structure. NEP89 quenched the two films, and PET-MAD relaxed them, and then, with every mass set to 25 u, melted the middle of the stack at 5000 K, held it at 3200 K for 4.5 ps, cooled it to 1400 K in 9 ps and then to 100 K, and relaxed it. r²SCAN at 500 eV (PAW, Γ point, dipole correction) then relaxed it for up to 12 steps, towards 0.12 eV/Å. Atoms tagged 0 stayed where the potentials put them, and those tagged 2 moved as one body. The undoped stacks' and crystalline oxides' values were calculated beforehand in the DFT code, with the same PAW files. A threshold shift is the vacuum step of a blank, which is the same stack with a layer of HfO₂, less this stack's.", "check_against_measurements": "This method missed its check: for six elements, differences between mean shifts were 0.32 V off, where 0.25 was allowed and predicting no change gives 0.44. That supports a large change's direction, and not its size. The other quantities are unchecked. No measured shift was compared for Nb. Measured with Sr alone, in other stacks: the most negative of five caps of unknown dose (Kirsch et al., Applied Physics Letters, 2008), whose shifts were 0.25 to 0.6 V in size (Sivasubramani et al., VLSI Symposium 2007).", "limits": "There is no silicon channel, gate metal or fixed charge, and the layer was put at the interface by hand. The potentials have no explicit long-range electrostatics. PET-MAD's energies favour large dipoles more than r²SCAN's do, so it probably exaggerates differences between layers. The slab's free faces can set its gap. The melt's height is fixed by an assumed volume for each oxide, which the added thickness mostly repeats.", "note": "This is one small glass. Its step scatters from glass to glass by 0.6 to 1.2 V, depending on the layer, so only the mean of many is a prediction. A state's shares are as the DFT code divides it among the atoms, and another division would give other shares.", "zero_of_the_shifts": "The blank only adds HfO₂ to HfO₂, which should shift nothing, yet its vacuum step lies 0.26 ± 0.05 V from that of the stack with no layer, for an unknown cause. So the zero of these shifts is unsure by about that much, and those from the blank were mostly more negative than the measured ones.", "threshold_shift_of_all_cells_V": {"mean": -0.516, "standard_error": 0.071, "cells": 128, "mean_from_the_stack_with_no_layer": -0.252}, "r2SCAN": {"vacuum_step_hafnia_less_silica_eV": -0.525, "slab_gap_eV": 2.16, "highest_filled_state_shares": {"O": 0.94, "Si": 0.0, "Hf": 0.06, "Nb": 0.0, "Sr": 0.0}, "lowest_empty_state_shares": {"O": 0.32, "Si": 0.02, "Hf": 0.01, "Nb": 0.65, "Sr": 0.0}, "threshold_shift_V": -1.15, "largest_force_left_eV_per_angstrom": 0.114, "dopants": {"Nb": {"effective_coordination_number": 4.89, "oxygen_bond_angstrom": 1.931, "share_of_its_oxygens_on_Si": 0.36, "share_of_its_oxygens_on_Hf": 0.61}, "Sr": {"effective_coordination_number": 5.36, "oxygen_bond_angstrom": 2.452, "share_of_its_oxygens_on_Si": 0.23, "share_of_its_oxygens_on_Hf": 0.77}}, "Si_O_Si_bridges": 42, "oxygens_on_one_Si": 12, "O_O_bonds": 0}, "structure_from_the_learned_potentials": {"cell_angstrom": [10.5, 10.5, 30.0], "elements": "O O O Si O O O Si Si Si O O O O Si O O O O O O O O O O Si Si O O O Si Si O Si O O Si O O O Si Si Si O Si O O Si O O O O O O O O Si O Si O O Si Si O Si O Si Si O Si O O O Hf O O Hf O O Hf O O O Hf O O Hf Hf Hf O O Hf Hf O O O Hf Hf O O O O O O O Hf O Hf Hf Hf O O O O O O O Hf O O Hf O O Hf O Hf O O O Hf Hf O Hf O O O O O O O O Hf Hf O O Nb O Sr O Nb O Nb O O O Sr O Nb Nb O Nb O O O O O O O O", "tags": "1001110110101101100000101001101011100010000010100111001000101100001101112212211111121222211122112122221221111212122211112211211111112121122221211111111111111111111111111", "positions_angstrom": [[6.645, 9.952, 12.776], [8.244, 7.063, 5.496], [1.873, 1.411, 7.315], [8.933, 8.85, 15.985], [1.56, 1.623, 12.746], [2.284, 5.977, 10.398], [1.326, 9.439, 7.584], [7.366, 6.096, 11.333], [10.282, 2.897, 9.885], [7.905, 9.722, 8.791], [2.794, 7.195, 14.954], [9.821, 8.393, 6.774], [7.518, 7.656, 11.672], [8.863, 7.391, 16.613], [4.308, 3.884, 6.704], [0.627, 9.36, 12.277], [5.797, 2.989, 10.488], [9.495, 9.501, 9.121], [7.973, 9.884, 5.581], [5.726, 4.216, 5.981], [7.394, 2.097, 5.848], [3.8, 10.243, 7.809], [9.676, 0.747, 13.432], [7.485, 3.846, 7.898], [7.564, 5.952, 9.726], [7.238, 3.66, 6.285], [0.405, 1.994, 7.064], [1.193, 3.562, 10.376], [9.926, 3.321, 13.207], [1.698, 5.361, 8.051], [4.173, 8.359, 12.49], [2.68, 9.256, 8.432], [3.646, 3.881, 11.009], [2.091, 9.205, 11.616], [9.956, 1.829, 11.052], [7.784, 0.582, 7.911], [1.443, 4.853, 6.521], [3.001, 4.612, 6.01], [8.446, 5.316, 12.299], [8.394, 4.509, 5.506], [8.338, 4.94, 8.756], [3.43, 1.327, 7.705], [1.965, 6.646, 8.99], [0.536, 7.417, 9.047], [6.656, 9.039, 11.506], [4.382, 4.26, 8.308], [9.27, 4.132, 9.796], [0.031, 8.687, 8.177], [7.431, 8.528, 7.753], [2.272, 9.572, 10.044], [3.322, 9.917, 12.578], [5.114, 8.51, 11.206], [0.649, 3.451, 6.428], [0.347, 5.81, 5.717], [7.079, 9.8, 10.135], [4.195, 2.248, 6.617], [9.213, 5.822, 6.032], [9.158, 5.789, 7.659], [8.484, 4.06, 13.31], [9.852, 1.128, 6.184], [4.933, 7.548, 13.651], [10.492, 9.856, 13.709], [8.248, 0.815, 6.357], [3.086, 7.684, 8.372], [8.273, 8.459, 6.338], [10.147, 2.132, 8.46], [2.156, 4.583, 11.176], [4.464, 3.287, 9.641], [3.798, 1.894, 9.177], [10.465, 1.908, 12.592], [2.722, 7.744, 12.036], [5.951, 5.361, 11.614], [9.192, 1.194, 22.228], [5.269, 10.03, 22.929], [7.218, 7.1, 21.586], [3.995, 2.888, 24.126], [5.468, 6.351, 22.616], [0.707, 9.877, 20.356], [9.474, 8.065, 21.645], [5.589, 6.268, 18.345], [1.933, 10.055, 17.666], [1.702, 6.492, 20.836], [7.691, 9.885, 16.239], [2.888, 7.913, 23.873], [4.29, 2.745, 16.924], [1.1, 4.564, 22.433], [5.362, 2.817, 22.586], [7.822, 1.151, 23.764], [0.43, 6.56, 22.416], [9.967, 7.139, 19.008], [10.046, 9.755, 16.884], [2.737, 3.908, 17.302], [2.648, 4.566, 23.736], [3.449, 9.868, 24.321], [8.848, 4.036, 21.827], [3.899, 8.489, 18.506], [0.03, 2.762, 22.693], [10.393, 3.153, 18.77], [6.067, 8.299, 23.418], [6.917, 6.138, 24.114], [3.854, 4.471, 22.091], [6.382, 4.536, 22.209], [3.655, 5.568, 18.156], [8.782, 9.672, 23.727], [1.194, 8.508, 22.963], [3.111, 5.267, 20.208], [9.095, 4.515, 17.496], [5.066, 2.317, 18.658], [7.424, 3.963, 20.26], [8.043, 7.772, 23.288], [4.942, 6.107, 20.303], [9.191, 2.82, 24.246], [1.577, 2.263, 17.962], [1.517, 2.896, 24.298], [1.618, 6.322, 24.177], [1.172, 0.905, 22.758], [1.395, 7.581, 17.31], [8.18, 7.649, 19.885], [5.79, 2.854, 20.507], [8.428, 2.525, 19.262], [10.279, 10.001, 22.165], [3.922, 7.941, 22.215], [4.081, 0.601, 19.128], [8.282, 0.589, 17.853], [6.206, 0.208, 24.504], [1.007, 0.894, 16.546], [1.087, 4.576, 16.065], [0.418, 2.682, 20.591], [6.543, 8.098, 18.698], [3.061, 8.585, 16.622], [10.452, 6.114, 17.133], [6.177, 5.52, 16.294], [7.954, 4.464, 23.612], [2.173, 2.083, 15.343], [6.485, 1.089, 22.2], [5.672, 9.477, 20.92], [8.85, 9.594, 19.135], [6.716, 2.903, 24.094], [9.347, 6.197, 23.624], [3.872, 1.091, 22.25], [4.073, 6.179, 24.135], [0.362, 8.917, 18.671], [2.747, 1.287, 23.897], [3.389, 3.361, 19.388], [4.829, 7.479, 16.505], [5.503, 3.631, 12.37], [1.024, 4.825, 18.549], [2.266, 1.224, 20.346], [1.219, 10.218, 14.73], [1.685, 5.631, 14.553], [7.539, 5.816, 19.362], [5.258, 9.61, 19.2], [4.46, 2.085, 13.362], [6.294, 4.077, 18.298], [9.82, 1.757, 17.224], [6.48, 0.79, 14.574], [9.43, 8.888, 14.432], [4.733, 6.206, 15.059], [3.0, 1.036, 14.05], [0.185, 6.512, 14.936], [7.49, 4.056, 16.626], [3.402, 4.906, 15.464], [3.756, 10.265, 15.289], [7.232, 3.021, 12.9], [7.275, 2.25, 16.494], [5.301, 4.724, 13.882], [8.195, 4.4, 14.857], [6.386, 0.592, 18.45], [1.878, 4.87, 12.752]]}, "structure_after_r2SCAN": {"cell_angstrom": [10.5, 10.5, 30.0], "elements": "O O O Si O O O Si Si Si O O O O Si O O O O O O O O O O Si Si O O O Si Si O Si O O Si O O O Si Si Si O Si O O Si O O O O O O O O Si O Si O O Si Si O Si O Si Si O Si O O O Hf O O Hf O O Hf O O O Hf O O Hf Hf Hf O O Hf Hf O O O Hf Hf O O O O O O O Hf O Hf Hf Hf O O O O O O O Hf O O Hf O O Hf O Hf O O O Hf Hf O Hf O O O O O O O O Hf Hf O O Nb O Sr O Nb O Nb O O O Sr O Nb Nb O Nb O O O O O O O O", "tags": "1001110110101101100000101001101011100010000010100111001000101100001101112212211111121222211122112122221221111212122211112211211111112121122221211111111111111111111111111", "positions_angstrom": [[6.474, 10.012, 12.721], [8.244, 7.063, 5.496], [1.873, 1.411, 7.315], [8.872, 9.071, 15.894], [1.535, 1.743, 12.638], [2.326, 5.98, 10.378], [1.326, 9.439, 7.584], [7.323, 6.191, 11.257], [10.269, 2.914, 9.869], [7.905, 9.722, 8.791], [2.751, 7.398, 14.796], [9.821, 8.393, 6.774], [7.44, 7.75, 11.597], [8.793, 7.609, 16.506], [4.308, 3.884, 6.704], [0.557, 9.497, 12.209], [5.827, 3.049, 10.449], [9.495, 9.501, 9.121], [7.973, 9.884, 5.581], [5.726, 4.216, 5.981], [7.394, 2.097, 5.848], [3.8, 10.243, 7.809], [9.691, 0.912, 13.466], [7.485, 3.846, 7.898], [7.557, 5.998, 9.665], [7.238, 3.66, 6.285], [0.405, 1.994, 7.064], [1.191, 3.57, 10.328], [9.917, 3.471, 13.132], [1.698, 5.361, 8.051], [4.113, 8.48, 12.36], [2.68, 9.256, 8.432], [3.637, 3.877, 10.988], [2.018, 9.316, 11.563], [9.898, 1.876, 11.042], [7.784, 0.582, 7.911], [1.443, 4.853, 6.521], [3.001, 4.612, 6.01], [8.433, 5.446, 12.202], [8.394, 4.509, 5.506], [8.338, 4.94, 8.756], [3.43, 1.327, 7.705], [1.965, 6.646, 8.99], [0.536, 7.417, 9.047], [6.563, 9.116, 11.44], [4.382, 4.26, 8.308], [9.268, 4.155, 9.798], [0.031, 8.687, 8.177], [7.431, 8.528, 7.753], [2.224, 9.653, 9.997], [3.268, 10.024, 12.487], [5.034, 8.601, 11.058], [0.649, 3.451, 6.428], [0.347, 5.81, 5.717], [7.064, 9.886, 10.11], [4.195, 2.248, 6.617], [9.213, 5.822, 6.032], [9.158, 5.789, 7.659], [8.474, 4.214, 13.238], [9.852, 1.128, 6.184], [4.905, 7.668, 13.495], [10.474, 9.989, 13.662], [8.248, 0.815, 6.357], [3.086, 7.684, 8.372], [8.273, 8.459, 6.338], [10.147, 2.132, 8.46], [2.15, 4.584, 11.141], [4.47, 3.288, 9.635], [3.798, 1.894, 9.177], [10.439, 2.039, 12.559], [2.648, 7.852, 11.948], [5.91, 5.46, 11.528], [9.118, 1.548, 22.024], [5.194, 10.385, 22.725], [7.146, 7.429, 21.383], [3.92, 3.242, 23.923], [5.393, 6.706, 22.412], [0.672, 10.204, 20.18], [9.398, 8.419, 21.448], [5.518, 6.582, 18.179], [1.894, 10.294, 17.507], [1.635, 6.868, 20.623], [7.643, 10.111, 16.14], [2.814, 8.268, 23.669], [4.248, 2.993, 16.756], [1.026, 4.918, 22.23], [5.287, 3.172, 22.382], [7.748, 1.506, 23.56], [0.356, 6.914, 22.212], [9.908, 7.409, 18.862], [10.003, 9.972, 16.76], [2.707, 4.152, 17.158], [2.574, 4.921, 23.532], [3.374, 10.223, 24.118], [8.781, 4.386, 21.617], [3.864, 8.741, 18.317], [-0.045, 3.116, 22.489], [10.346, 3.422, 18.578], [5.993, 8.654, 23.214], [6.842, 6.493, 23.91], [3.78, 4.825, 21.887], [6.308, 4.891, 22.005], [3.592, 5.85, 17.952], [8.708, 10.026, 23.523], [1.119, 8.863, 22.76], [3.004, 5.595, 20.001], [9.064, 4.786, 17.376], [5.017, 2.585, 18.498], [7.362, 4.287, 20.075], [7.969, 8.127, 23.084], [4.843, 6.441, 20.099], [9.116, 3.175, 24.042], [1.513, 2.512, 17.789], [1.443, 3.251, 24.094], [1.544, 6.677, 23.973], [1.098, 1.259, 22.554], [1.351, 7.818, 17.16], [8.108, 7.96, 19.697], [5.742, 3.181, 20.313], [8.352, 2.804, 19.058], [10.205, 10.356, 21.961], [3.847, 8.295, 22.011], [4.027, 0.88, 18.982], [8.234, 0.867, 17.745], [6.131, 0.562, 24.3], [0.944, 1.116, 16.405], [1.039, 4.818, 15.951], [0.349, 2.994, 20.401], [6.498, 8.414, 18.493], [3.003, 8.801, 16.452], [10.408, 6.372, 17.007], [6.168, 5.777, 16.132], [7.88, 4.819, 23.408], [2.126, 2.252, 15.18], [6.411, 1.444, 21.996], [5.661, 9.792, 20.731], [8.824, 9.893, 19.004], [6.641, 3.258, 23.89], [9.272, 6.551, 23.42], [3.797, 1.446, 22.046], [3.999, 6.534, 23.931], [0.352, 9.163, 18.551], [2.673, 1.642, 23.693], [3.342, 3.653, 19.201], [4.785, 7.706, 16.328], [5.502, 3.741, 12.322], [1.003, 5.091, 18.43], [2.209, 1.541, 20.174], [1.237, 10.31, 14.648], [1.629, 5.835, 14.418], [7.456, 6.125, 19.17], [5.198, 9.892, 19.022], [4.449, 2.206, 13.269], [6.228, 4.355, 18.117], [9.759, 1.998, 17.036], [6.391, 0.906, 14.506], [9.369, 9.05, 14.34], [4.701, 6.385, 14.928], [2.976, 1.186, 13.937], [0.138, 6.729, 14.792], [7.45, 4.292, 16.512], [3.344, 5.111, 15.303], [3.774, 10.455, 15.166], [7.244, 3.157, 12.842], [7.22, 2.502, 16.307], [5.308, 4.836, 13.817], [8.202, 4.639, 14.758], [6.313, 0.868, 18.238], [1.84, 4.916, 12.688]]}, "run_times": ["melt and quench of 2 cells with the learned potential PET-MAD, 64 runs (169 atoms): 2,205 to 4,944 s each on 4 vCPUs (AMD EPYC, Intel Xeon).", "r²SCAN relaxation, 128 runs (169 atoms): 111 to 1,099 s each on 16 vCPUs (AMD EPYC, Intel Xeon).", "HSE06 single point, 4 runs (169 atoms): 455 to 618 s each on 16 vCPUs (AMD EPYC)."]}